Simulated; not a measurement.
{"formula": "Sr2RhIr3Sb4", "space_group": "P-4m2", "property": "Bader charges", "method": {"name": "r²SCAN, with Bader's analysis of the density", "program": "our DFT code", "known_error": "In our tests on over 100 crystals, our DFT code's and VASP's mean charges of an element differed by 0.01 e in the median, and by about 0.3 e at most, in perchlorates, where our DFT code's match a calculation with all the electrons."}, "notes": ["Sites are numbered by element in the order of the structure's list, and are given only where an element's atoms differ by 0.05 e or more.", "A Bader charge is not an oxidation state: in a salt it's usually smaller, and in an alloy it also counts how the atoms share the space.", "Our own script averages the atoms' charges, and gives any maximum of the density on a bond between two like atoms of a non-metal or metalloid to those atoms.", "Electrons between the atoms, as in an electride, count as an atom's unless the density has a maximum there.", "The values leave out spin–orbit coupling.", "The remaining notes are on the crystal's structure and ground state.", "The magnetic orders were compared without spin–orbit coupling, which is strong on Rh, and can change which is lowest."], "caution": "The crystal's structure or ground state is in some doubt; see the notes after the results.", "values": {"mean_charges_e": {"Sr": 1.42, "Rh": -0.55, "Ir": -1.17, "Sb": 0.3}, "charges_of_unlike_sites_e": {"Ir1": -0.95, "Ir2": -1.28, "Sb1": 0.39, "Sb2": 0.39, "Sb3": 0.21}, "mean_basin_volumes_Å3": {"Sr": 18.4, "Rh": 21.4, "Ir": 25.3, "Sb": 21.9}}, "structure": {"cell": {"a": 4.585, "c": 10.54}, "sites": [["Sr", "2g", 0, 0.5, 0.2495], ["Rh", "1a", 0, 0, 0], ["Ir", "1b", 0.5, 0.5, 0], ["Ir", "2g", 0, 0.5, 0.6221], ["Sb", "1c", 0.5, 0.5, 0.5], ["Sb", "1d", 0, 0, 0.5], ["Sb", "2g", 0, 0.5, 0.871]], "relaxed_in": "r²SCAN", "starting_structure": "a calculated one from the Alexandria database"}, "ground_state": {"method": "r²SCAN", "program": "our DFT code", "energy_above_hull_meV_per_atom": 2, "magnetic_order": "ferromagnetic", "kind_of_order_is_decided_in_this_method": false}, "notes_on_the_results": {"notes": ["The remaining notes are on the crystal's structure and ground state.", "The magnetic order is undecided, since the lowest states are too close to rank with confidence. DFT often gives a metal weak moments that the real one lacks, so this one's may not be real."]}, "run_times": {"this_property": ["Our DFT code, r²SCAN single point with Bader charges (10 atoms, 512 k-points, spin-polarised): 44 s on 16 vCPUs (AMD EPYC)."]}}